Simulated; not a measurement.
{"formula": "BaO", "space_group": "Fm-3m", "property": "relaxed structure and ground state", "method": {"name": "r²SCAN", "program": "dft", "in_general": "The crystal is relaxed with density functional theory in a plane-wave PAW code, using r²SCAN, a meta-GGA functional, with spin. DFT starts from a learned potential's guess (PET-MAD or PET-OMat) where that lies near the starting structure, and from the starting structure too where the guess goes far. A few collinear magnetic orders are tried wherever a moment survives, and the relaxation keeps the starting symmetry unless such an order lowers it. All this is at 0 K, for perfectly ordered crystals, without zero-point energy, spin–orbit coupling, a Hubbard U or long-range dispersion forces."}, "values": {"volume_Å3_per_atom": 21.3, "density_g_per_cm3": 5.98, "formation_energy_eV_per_atom": -2.76, "cohesive_energy_eV_per_atom": 5.2, "band_gap_eV": 2.38, "least_direct_gap_eV": 2.38, "magnetic_order": "none"}, "structure": {"cell": {"a": 5.544}, "sites": [["Ba", "4a", 0, 0, 0], ["O", "4b", 0.5, 0.5, 0.5]], "relaxed_in": "r²SCAN", "starting_structure": "a measured one from the Crystallography Open Database", "before_relaxation": {"space_group": "Fm-3m", "cell": {"a": 5.523}, "sites": [["Ba", "4a", 0, 0, 0], ["O", "4b", 0.5, 0.5, 0.5]]}}, "measured": ["Measured at an unlisted temperature: a = 5.523 Å (Wyckoff, Crystal Structures, volume 1, 1963; COD 9008599). That cell is probably in the old kX units, and so may be 0.2% too short. The relaxed volume is 1.1% larger."], "notes_on_the_results": {"notes": ["Relaxed BaO: space group Fm-3m, 2 atoms in the primitive cell, 21.30 Å³ per atom, 5.98 g/cm³", "Neighbours: Ba has 6 O at 2.77 Å [BaO₆ octahedron]. O has 6 Ba at 2.77 Å. The shortest Ba–Ba distance is 3.92 Å.", "Formation energy: −2.760 eV per atom, from bcc Ba (space group Im-3m) and O₂ molecules.", "Magnetism: no moments survive from a start with parallel spins.", "Band gap (r²SCAN): 2.38 eV, direct, at X."]}, "run_times": {"this_calculation": ["The learned potential PET-MAD, first guess at the structure, which DFT may not use (2 atoms): 9 s on 4 vCPUs (AMD EPYC).", "r²SCAN single point, 2 runs (2 atoms): 3 s (1,024 k-points) and 4 s (6×6×6 k-mesh, spin-polarised) on 4 vCPUs.", "r²SCAN relaxation (2 atoms, 6×6×6 k-mesh, 4 steps): 2 s on 4 vCPUs (Intel Xeon 6975P-C).", "r²SCAN single point with band energies, 3 runs (2 atoms, 6×6×6 k-mesh): from 1 s (bands at 17 k-points) to 2 s (bands at 68 k-points) on 4 vCPUs, summing to 4 s.", "Together these used 88 vCPU-seconds."]}}